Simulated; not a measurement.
{"formula": "C10H10BaO8S2", "space_group": "C2/c", "property": "Bader charges", "method": {"name": "r²SCAN+rVV10, with Bader's analysis of the density", "program": "our DFT code", "known_error": "In our tests on over 100 crystals, our DFT code's and VASP's mean charges of an element differed by 0.01 e in the median, and by about 0.3 e at most, in perchlorates, where our DFT code's match a calculation with all the electrons."}, "notes": ["Sites are numbered by element in the order of the structure's list, and are given only where an element's atoms differ by 0.05 e or more.", "A Bader charge is not an oxidation state: in a salt it's usually smaller, and in an alloy it also counts how the atoms share the space.", "Our own script averages the atoms' charges, and gives any maximum of the density on a bond between two like atoms of a non-metal or metalloid to those atoms.", "The remaining notes are on the crystal's structure and ground state.", "The gap in r²SCAN+rVV10 is typically 20 to 30% too narrow, by our tests."], "values": {"mean_charges_e": {"Ba": 1.75, "H": 0.3, "C": -0.05, "O": -1.38, "S": 3.39}, "charges_of_unlike_sites_e": {"H1": 0.61, "H2": 0.62, "H3": 0.08, "H4": 0.11, "H5": 0.08, "C1": -0.2, "C2": -0.01, "C3": -0.03, "C4": 0.0, "C5": -0.02, "O1": -1.26, "O2": -1.42, "O3": -1.42, "O4": -1.42}, "mean_basin_volumes_Å3": {"Ba": 24.0, "H": 4.3, "C": 10.7, "O": 16.7, "S": 5.0}}, "structure": {"cell": {"a": 22.504, "b": 5.662, "c": 10.086, "beta": 92.76}, "sites": [["Ba", "4e", 0, 0.1536, 0.25], ["H", "8f", 0.0684, 0.1153, 0.5194], ["H", "8f", 0.0559, 0.3447, 0.5983], ["H", "8f", 0.1556, -0.0056, 0.0963], ["H", "8f", 0.1621, 0.3221, 0.3135], ["H", "8f", 0.2302, 0.2628, 0.702], ["C", "8f", 0.177, 0.3757, 0.9366], ["C", "8f", 0.1949, 0.4334, 0.3647], ["C", "8f", 0.2022, 0.0307, 0.0837], ["C", "8f", 0.2189, 0.2253, 0.0057], ["C", "8f", 0.2441, 0.1127, 0.6449], ["O", "8f", 0.0425, 0.1832, 0.5839], ["O", "8f", 0.0701, 0.4849, 0.8484], ["O", "8f", 0.0825, 0.3353, 0.0746], ["O", "8f", 0.0937, 0.0692, 0.8876], ["S", "8f", 0.0997, 0.3136, 0.9364]], "relaxed_in": "r²SCAN+rVV10", "starting_structure": "a measured one from the Crystallography Open Database"}, "ground_state": {"method": "r²SCAN+rVV10", "program": "our DFT code", "energy_above_hull_meV_per_atom": 160, "magnetic_order": "none"}, "run_times": {"this_property": ["Our DFT code, r²SCAN+rVV10 single point with Bader charges (62 atoms, 60 k-points): 38 s on 16 vCPUs (AMD EPYC)."]}}